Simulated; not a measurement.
{"formula": "K3Np2ZrS6", "space_group": "C2/m", "property": "electric field gradients and quadrupole couplings", "method": {"name": "r²SCAN+rVV10", "program": "dft", "known_error": "In our tests on 74 crystals, none a known magnet or with a U, 83 quadrupole couplings lay typically 10% from the measured ones, but small ones can be far off, and in four salts with nearly degenerate d orbitals Fe's Mössbauer splittings were mostly 1.6 to 3 times too large."}, "notes": ["The gradients are for atoms at rest. Vzz is the tensor's principal value of largest size. A coupling is the size of eQVzz/h, for the isotope's tabulated quadrupole moment Q (Stone, IAEA, INDC(NDS)-0833, 2021). A site's number counts its element's sites in the structure's order.", "Spin–orbit coupling is left out, which can move the gradients at and beside Np. In our tests it moved some heavy elements' by next to nothing, and Bi's in Bi₂Se₃ by over half.", "The gradients are those of the magnetic state, whose order, uneven filling of the orbitals or slight distortion can give a site a gradient or an asymmetry that the structure's symmetry forbids. Where it makes a site's atoms differ, the largest is given. An NQR line leaves out the hyperfine field of that order, which would split it.", "The remaining notes are on the crystal's structure and ground state.", "A partly filled 5f shell has several states in r²SCAN, and a calculation can end in one that is up to 0.1 eV per atom above the lowest, with another gap and another ranking of the magnetic orders. In our tests, r²SCAN's volumes for metals with moments on uranium, plutonium or americium ran from 6% too small to 15% too large.", "The ground state's moments on neptunium are the spins alone, without the orbital moments that spin–orbit coupling brings. The real moments on neptunium, and their order, may be quite different, and in many such metals they vanish.", "DFT can miss strong correlation in the 5f bands of neptunium, so the real states at the Fermi level may be quite different.", "r²SCAN+rVV10 can give a metal moments that are too large, or that the real one lacks, and can choose the wrong order."], "caution": "Some of these results are doubtful; see the notes after them.", "values": {"sites": {"K1": {"Vzz_1e21_V_per_m2": -2.23, "asymmetry": 0.41, "Vzz_axis": "at 39° to its shortest bond (to S)", "isotope": "39K", "quadrupole_coupling_size_MHz": 3.26, "highest_NQR_line_MHz": 1.67}, "K2": {"Vzz_1e21_V_per_m2": -1.91, "asymmetry": 0.06, "Vzz_axis": "at 38° to its shortest bond (to S)", "isotope": "39K", "quadrupole_coupling_size_MHz": 2.79, "highest_NQR_line_MHz": 1.4}, "Np": {"Vzz_1e21_V_per_m2": null}, "Zr": {"Vzz_1e21_V_per_m2": 1.7, "asymmetry": 0.59, "isotope": "91Zr", "quadrupole_coupling_size_MHz": 7.25, "highest_NQR_line_MHz": 2.05}, "S1": {"Vzz_1e21_V_per_m2": 1.63, "asymmetry": 0.19, "isotope": "33S", "quadrupole_coupling_size_MHz": 2.74, "highest_NQR_line_MHz": 1.38}, "S2": {"Vzz_1e21_V_per_m2": 2.34, "asymmetry": 0.33, "isotope": "33S", "quadrupole_coupling_size_MHz": 3.92, "highest_NQR_line_MHz": 2.0}}}, "structure": {"cell": {"a": 6.97, "b": 11.973, "c": 7.646, "beta": 107.29}, "sites": [["K", "2a", 0, 0, 0], ["K", "4g", 0, 0.331, 0], ["Np", "4h", 0, 0.1697, 0.5], ["Zr", "2d", 0, 0.5, 0.5], ["S", "4i", 0.255, 0, 0.7042], ["S", "8j", 0.2291, 0.342, 0.707]], "relaxed_in": "r²SCAN+rVV10", "starting_structure": "a calculated one from the Alexandria database"}, "ground_state": {"method": "r²SCAN+rVV10", "program": "dft", "energy_above_hull_meV_per_atom": 23, "magnetic_order": "antiferromagnetic", "kind_of_order_is_decided_in_this_method": false}, "notes_on_the_results": {"notes": ["In 10²¹ V/m², Vzz comes out as +10.6 (asymmetry 0.68) at Np. That isn't given as a value, since the f shell may be partly filled, and this calculation can't be relied on for which of its orbitals are filled.", "At Zr, S1 and S2, a coarser mesh of k-points may change the gradient by up to a quarter, or by 0.04 × 10²¹ V/m² where it is small.", "The remaining notes are on the crystal's structure and ground state.", "The magnetic order is undecided, since the lowest states are too close to rank with confidence."]}, "run_times": {"this_property": ["r²SCAN+rVV10 single point with electric field gradients, 2 runs (24 atoms, spin-polarised): 5.2 min (147 k-points) and 8.3 min (324 k-points) on 16 vCPUs (Intel Xeon)."]}}